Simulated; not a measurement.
{"formula": "Zr2Pt2Cu2InAl", "space_group": "P-4m2", "property": "plasma frequency and Fermi velocity", "method": {"name": "r²SCAN", "program": "The DFT code and BoltzTraP2 26.3.1", "known_error": "In our tests on 28 metals, its plasma frequencies missed the measured ones by 13% in the median and were mostly too high, most of all in the magnets Fe and FeSn, at 1.7 and 2.6 times the measured."}, "notes": ["BoltzTraP2 interpolated the bands from 366 irreducible k-points. The sums over the Fermi surface are at 300 K, without spin–orbit coupling. The plasma frequency is Drude's, unscreened. All electrons are taken to have one mean free path λ, which isn't calculated. Correlations that make electrons heavier are left out."], "values": {"plasma_frequency_eV": 2.91, "rms_fermi_velocity_1e5_m_per_s": 3.77, "resistivity_times_mean_free_path_1e-16_ohm_m2": 23.9, "lowest_plasma_frequency_eV": 2.79, "highest_plasma_frequency_eV": 2.97, "resistivity_times_mean_free_path_along_best_axis_1e-16_ohm_m2": 23.6, "resistivity_times_mean_free_path_along_worst_axis_1e-16_ohm_m2": 24.7}, "structure": {"cell": {"a": 4.534, "c": 6.446}, "sites": [["Zr", "1a", 0, 0, 0], ["Zr", "1c", 0.5, 0.5, 0.5], ["Pt", "2g", 0, 0.5, 0.267], ["Cu", "2g", 0, 0.5, 0.7323], ["In", "1b", 0.5, 0.5, 0], ["Al", "1d", 0, 0, 0.5]], "relaxed_in": "r²SCAN", "starting_structure": "a calculated one from the Open Quantum Materials Database"}, "ground_state": {"method": "r²SCAN", "program": "dft", "energy_above_hull_meV_per_atom": 39, "magnetic_order": "none"}, "notes_on_the_results": {"notes": ["The plasma frequency is 2.97 eV in the ab plane and 2.79 along c, with a root mean square of 2.91. On their own k-mesh, these sums have 0.38 states per eV and atom at the Fermi level.", "The resistivity times λ is 23.6 × 10⁻¹⁶ Ω m² in the ab plane and 24.7 along c, with a harmonic mean of 23.9."]}, "run_times": {"this_property": ["r²SCAN single point with band energies, 2 runs (8 atoms, 360 k-points): 26 s (bands at 63 k-points) and 38 s (bands at 160 k-points) on 4 vCPUs (AMD EPYC).", "r²SCAN single point with band energies, 3 runs (8 atoms, 360 k-points): from 14 s (bands at 366 k-points) to 20 s (bands at 320 k-points) on 16 vCPUs (AMD EPYC), summing to 53 s.", "BoltzTraP2, band interpolation and Boltzmann transport, 3 runs (8 atoms, 6 bands): from 5 s (160 irreducible k-points) to 6 s (366 irreducible k-points) on 4 vCPUs (AMD EPYC), summing to 17 s.", "Together these used 20 vCPU-minutes."]}}